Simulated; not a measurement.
{"formula": "Ti2Ni2PdPtAl2", "space_group": "P-4m2", "property": "electric field gradients and quadrupole couplings", "method": {"name": "r²SCAN", "program": "our DFT code", "known_error": "These runs use's own PAW data, which differ from the ground state's."}, "notes": ["The gradients are for atoms at rest. Vzz is the tensor's principal value of largest size. A coupling is the size of eQVzz/h, for the isotope's tabulated quadrupole moment Q (Stone, IAEA, INDC(NDS)-0833, 2021). A site's number counts its element's sites in the structure's order.", "Spin–orbit coupling is left out, which can move the gradients at and beside Pt. In our tests it moved some heavy elements' by next to nothing, and Bi's in Bi₂Se₃ by over half.", "We haven't compared a gradient at Pt with measurement, so the known error doesn't cover it."], "caution": "Some of these results are doubtful; see the notes after them.", "structure": {"cell": {"a": 4.288, "c": 6.031}, "sites": [["Ti", "2g", 0, 0.5, 0.2509], ["Ni", "1a", 0, 0, 0], ["Ni", "1c", 0.5, 0.5, 0.5], ["Pd", "1b", 0.5, 0.5, 0], ["Pt", "1d", 0, 0, 0.5], ["Al", "2g", 0, 0.5, 0.7521]], "relaxed_in": "r²SCAN", "starting_structure": "a calculated one from the Open Quantum Materials Database"}, "values": {"sites": {"Ti": {"Vzz_1e21_V_per_m2": 0.84, "asymmetry": 0.8, "isotope": "49Ti", "quadrupole_coupling_size_MHz": 5.01, "highest_NQR_line_MHz": 0.999}, "Ni1": {"Vzz_1e21_V_per_m2": -0.23, "asymmetry": 0.0, "isotope": "61Ni", "quadrupole_coupling_size_MHz": 0.887, "highest_NQR_line_MHz": 0.444}, "Ni2": {"Vzz_1e21_V_per_m2": 0.22, "asymmetry": 0.0, "isotope": "61Ni", "quadrupole_coupling_size_MHz": 0.868, "highest_NQR_line_MHz": 0.434}, "Pd": {"Vzz_1e21_V_per_m2": -0.35, "asymmetry": 0.0, "isotope": "105Pd", "quadrupole_coupling_size_MHz": 5.57, "highest_NQR_line_MHz": 1.67}, "Pt": {"Vzz_1e21_V_per_m2": 0.39, "asymmetry": 0.0, "Vzz_axis": "along c"}, "Al": {"Vzz_1e21_V_per_m2": -0.06, "asymmetry": 0.83, "isotope": "27Al", "quadrupole_coupling_size_MHz": 0.23, "highest_NQR_line_MHz": 0.063}}}, "ground_state": {"method": "r²SCAN", "program": "our DFT code", "energy_above_hull_meV_per_atom": 50, "magnetic_order": "none"}, "notes_on_the_results": {"notes": ["At Pt, a coarser mesh of k-points changes the gradient by 7%.", "By Löwdin's projections in our DFT code, Pt's d orbitals hold 8.94 electrons, and dxy + dx²−y² − (dxz + dyz)/2 − dz² is 0.00, with z along the axis of Vzz. These counts move charge from anions to cations, so they compare only between sites with like neighbours, and to about 0.03 electron. A positive imbalance makes Vzz more positive, but uneven p orbitals, which aren't counted, often outweigh it.", "The gradient at Pd and Pt is what is left of large parts that cancel. In our repeats of gradients over 0.3 × 10²¹ V/m² that passed our other checks, our DFT code's and VASP's sizes differed by over a quarter at 3 of 36 sites of Pd.", "The gradient at Ni1 and Ni2 is less sure than the known error says. In our repeats of gradients over 0.3 × 10²¹ V/m² that passed our other checks, our DFT code's and VASP's sizes differed by over a quarter at 17 of 48 sites of Ni, against 4% of the sites of most other elements.", "At Ti, Ni1, Ni2, Pd and Al, a coarser mesh of k-points may change the gradient by up to a quarter, or by 0.04 × 10²¹ V/m² where it is small.", "Where the asymmetry is near 1, Vzz's sign and axis say little."]}, "run_times": {"this_property": ["Our DFT code, r²SCAN single point with electric field gradients (8 atoms, 3,528 k-points): 2.1 min on 4 vCPUs (Intel Xeon).", "Our DFT code, r²SCAN single point with electric field gradients on a coarser k-mesh as a check (8 atoms, 1,694 k-points): 21 s on 4 vCPUs (Intel Xeon).", "Our DFT code, r²SCAN single point (8 atoms, 768 k-points): 28 s on 4 vCPUs (AMD EPYC).", "Together these used 12 vCPU-minutes."]}}